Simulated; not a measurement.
{"series": "Binding of CO₃²⁻, to give M(III) with 1 × carbonate, at a net charge of +1", "what_changes": "the element M", "about": "These values are gathered from the members' own records, and the series may have further members that aren't given here. A pair of members is compared in the methods that have both. The methods disagree on it if two put it in opposite orders, each by more than any stated margin, and it's otherwise too close to tell if one is within that margin. Signs are counted likewise. A percentage is null where the mean size is within the margin. Agreement between methods doesn't show that they're right.", "quantities": [{"quantity": "log₁₀ K of binding, with 12 outer waters", "methods_and_checks": ["Single points in def2-TZVPD and SMD water, with any CCSD(T) in a local approximation (DLPNO) and near its basis limit, on B3LYP-D4's structures and vibrations of the lowest forms that a learned potential proposed, at 25 °C. Any CCSD(T) has ωB97M-V's outer waters. All methods share their arrangements, which scatter by about 6 kJ/mol a solute, so small differences between members may be chance. Against 553 binding constants that were measured, or follow from measured constants, ωB97M-V's values with 12 outer waters were 2.5 powers of ten off on average (50% of their mean size), with a mean error of +1.8. The other methods' average misses were: PBE0-D3(BJ) 3.3, r²SCAN-D4 2.9, CCSD(T) 2.5 (on 131). Between like-charged cases that differ only in the ion or the ligand, the 2741 changes were off by 67% of their measured mean size, and 92% of the 1754 of a power of ten or more had the right sign. Within one oxidation state, the 2708 changes were off by 67% of their measured mean size, and 92% of the 1736 of a power of ten or more had the right sign. The check of ωB97M-V, whose marks were 2 powers of ten, 50% and 85%, was missed."], "members": [{"member": "Al", "note": "[Al(H₂O)₆]³⁺ + CO₃²⁻ ⇌ [Al(HCO₃)(OH)(H₂O)₄]⁺ + H₂O.", "ωB97M-V": 9.4, "PBE0-D3(BJ)": 10.0, "r²SCAN-D4": 9.1, "CCSD(T)": 10.6}, {"member": "Fe", "note": "[Fe(H₂O)₆]³⁺ + CO₃²⁻ ⇌ [Fe(HCO₃)(OH)(H₂O)₄]⁺ + H₂O.", "ωB97M-V": 11.4, "PBE0-D3(BJ)": 12.4, "r²SCAN-D4": 12.5}, {"member": "Ga", "note": "[Ga(H₂O)₆]³⁺ + CO₃²⁻ ⇌ [Ga(HCO₃)(OH)(H₂O)₄]⁺ + H₂O.", "ωB97M-V": 10.4, "PBE0-D3(BJ)": 11.2, "r²SCAN-D4": 10.7, "CCSD(T)": 12.9}, {"member": "Ru", "note": "[Ru(H₂O)₆]³⁺ + CO₃²⁻ ⇌ [Ru(HCO₃)(OH)(H₂O)₄]⁺ + H₂O.", "ωB97M-V": 14.1, "PBE0-D3(BJ)": 14.3, "r²SCAN-D4": 14.6}, {"member": "In", "note": "[In(H₂O)₆]³⁺ + CO₃²⁻ ⇌ [In(HCO₃)(OH)(H₂O)₄]⁺ + H₂O.", "ωB97M-V": 12.1, "PBE0-D3(BJ)": 12.9, "r²SCAN-D4": 12.6, "CCSD(T)": 14.5}, {"member": "Ce", "note": "[Ce(H₂O)₈]³⁺ + CO₃²⁻ ⇌ [Ce(CO₃)(H₂O)₇]⁺ + H₂O.", "ωB97M-V": 10.5, "PBE0-D3(BJ)": 10.0, "r²SCAN-D4": 10.8}], "agreement": {"margin": 0.5, "all methods": {"on_each_member's_sign": {"agree": 6, "disagree": 0}, "on_each_pair's_order": {"agree": 12, "disagree": 0, "too_close_to_tell": 3}}, "PBE0-D3(BJ) against ωB97M-V": {"on_each_member's_sign": {"agree": 6, "disagree": 0}, "on_each_pair's_order": {"agree": 12, "disagree": 0, "too_close_to_tell": 3}, "mean_difference": 0.483, "mean_absolute_difference_as_percent_of_the_mean_size": 5.7, "mean_absolute_difference_in_changes_between_members_as_percent_of_their_mean_size": 32.2}, "r²SCAN-D4 against ωB97M-V": {"on_each_member's_sign": {"agree": 6, "disagree": 0}, "on_each_pair's_order": {"agree": 13, "disagree": 0, "too_close_to_tell": 2}, "mean_difference": 0.4, "mean_absolute_difference_as_percent_of_the_mean_size": 4.4, "mean_absolute_difference_in_changes_between_members_as_percent_of_their_mean_size": 26.4}, "CCSD(T) against ωB97M-V": {"on_each_member's_sign": {"agree": 3, "disagree": 0}, "on_each_pair's_order": {"agree": 3, "disagree": 0}, "mean_difference": 2.03, "mean_absolute_difference_as_percent_of_the_mean_size": 19.1, "mean_absolute_difference_in_changes_between_members_as_percent_of_their_mean_size": 48.1}}}, {"quantity": "log₁₀ K of binding, with no outer waters", "methods_and_checks": ["Single points in def2-TZVPD and SMD water, with any CCSD(T) in a local approximation (DLPNO) and near its basis limit, on B3LYP-D4's structures and vibrations of the lowest forms that a learned potential proposed, at 25 °C. Each species' form was chosen by ωB97M-V, allowing for outer waters, and so needn't be its lowest without them, or in another method. Against 553 binding constants that were measured, or follow from measured constants, ωB97M-V's values with no outer waters were 9.3 powers of ten off on average (185% of their mean size), with a mean error of +9.3. The other methods' average misses were: PBE0-D3(BJ) 10.0, r²SCAN-D4 10.1, LC-ωPBE-D3(BJ) 10.4, CCSD(T) 9.1 (on 188). Between like-charged cases that differ only in the ion or the ligand, the 2741 changes were off by 121% of their measured mean size, and 93% of the 1754 of a power of ten or more had the right sign. Within one oxidation state, the 2708 changes were off by 120% of their measured mean size, and 93% of the 1736 of a power of ten or more had the right sign. The check of ωB97M-V, whose marks were 2 powers of ten, 50% and 85%, was missed."], "members": [{"member": "Al", "note": "[Al(H₂O)₆]³⁺ + CO₃²⁻ ⇌ [Al(HCO₃)(OH)(H₂O)₄]⁺ + H₂O.", "ωB97M-V": 29.5, "PBE0-D3(BJ)": 29.9, "r²SCAN-D4": 30.4, "LC-ωPBE-D3(BJ)": 28.9, "CCSD(T)": 30.6}, {"member": "Fe", "note": "[Fe(H₂O)₆]³⁺ + CO₃²⁻ ⇌ [Fe(HCO₃)(OH)(H₂O)₄]⁺ + H₂O.", "ωB97M-V": 33.6, "PBE0-D3(BJ)": 34.6, "r²SCAN-D4": 36.8, "LC-ωPBE-D3(BJ)": 33.7}, {"member": "Ga", "note": "[Ga(H₂O)₆]³⁺ + CO₃²⁻ ⇌ [Ga(HCO₃)(OH)(H₂O)₄]⁺ + H₂O.", "ωB97M-V": 30.6, "PBE0-D3(BJ)": 31.0, "r²SCAN-D4": 32.0, "LC-ωPBE-D3(BJ)": 29.9, "CCSD(T)": 33.0}, {"member": "Ru", "note": "[Ru(H₂O)₆]³⁺ + CO₃²⁻ ⇌ [Ru(HCO₃)(OH)(H₂O)₄]⁺ + H₂O.", "ωB97M-V": 34.6, "PBE0-D3(BJ)": 35.8, "r²SCAN-D4": 38.0, "LC-ωPBE-D3(BJ)": 33.5}, {"member": "In", "note": "[In(H₂O)₆]³⁺ + CO₃²⁻ ⇌ [In(HCO₃)(OH)(H₂O)₄]⁺ + H₂O.", "ωB97M-V": 27.3, "PBE0-D3(BJ)": 28.1, "r²SCAN-D4": 29.1, "LC-ωPBE-D3(BJ)": 26.7, "CCSD(T)": 29.7}, {"member": "Ce", "note": "[Ce(H₂O)₈]³⁺ + CO₃²⁻ ⇌ [Ce(CO₃)(H₂O)₇]⁺ + H₂O.", "ωB97M-V": 18.4, "PBE0-D3(BJ)": 18.0, "r²SCAN-D4": 20.2, "LC-ωPBE-D3(BJ)": 17.2}], "agreement": {"margin": 0.5, "all methods": {"on_each_member's_sign": {"agree": 6, "disagree": 0}, "on_each_pair's_order": {"agree": 14, "disagree": 0, "too_close_to_tell": 1}}, "PBE0-D3(BJ) against ωB97M-V": {"on_each_member's_sign": {"agree": 6, "disagree": 0}, "on_each_pair's_order": {"agree": 15, "disagree": 0}, "mean_difference": 0.567, "mean_absolute_difference_as_percent_of_the_mean_size": 2.4, "mean_absolute_difference_in_changes_between_members_as_percent_of_their_mean_size": 10.1}, "r²SCAN-D4 against ωB97M-V": {"on_each_member's_sign": {"agree": 6, "disagree": 0}, "on_each_pair's_order": {"agree": 15, "disagree": 0}, "mean_difference": 2.08, "mean_absolute_difference_as_percent_of_the_mean_size": 7.2, "mean_absolute_difference_in_changes_between_members_as_percent_of_their_mean_size": 17.7}, "LC-ωPBE-D3(BJ) against ωB97M-V": {"on_each_member's_sign": {"agree": 6, "disagree": 0}, "on_each_pair's_order": {"agree": 14, "disagree": 0, "too_close_to_tell": 1}, "mean_difference": -0.683, "mean_absolute_difference_as_percent_of_the_mean_size": 2.5, "mean_absolute_difference_in_changes_between_members_as_percent_of_their_mean_size": 8.0}, "CCSD(T) against ωB97M-V": {"on_each_member's_sign": {"agree": 3, "disagree": 0}, "on_each_pair's_order": {"agree": 3, "disagree": 0}, "mean_difference": 1.97, "mean_absolute_difference_as_percent_of_the_mean_size": 6.8, "mean_absolute_difference_in_changes_between_members_as_percent_of_their_mean_size": 39.4}}}, {"quantity": "the product's shortest bond from the centre to that ligand, in Å", "methods_and_checks": ["B3LYP-D4 in C-PCM water, with no outer waters. Each species' form was chosen by ωB97M-V, allowing for outer waters, and so needn't be its lowest without them, or in another method."], "members": [{"member": "Al", "note": "In [Al(HCO₃)(OH)(H₂O)₄]⁺.", "B3LYP-D4": 1.877}, {"member": "Fe", "note": "In [Fe(HCO₃)(OH)(H₂O)₄]⁺.", "B3LYP-D4": 1.981}, {"member": "Ga", "note": "In [Ga(HCO₃)(OH)(H₂O)₄]⁺.", "B3LYP-D4": 1.977}, {"member": "Ru", "note": "In [Ru(HCO₃)(OH)(H₂O)₄]⁺.", "B3LYP-D4": 2.024}, {"member": "In", "note": "In [In(HCO₃)(OH)(H₂O)₄]⁺.", "B3LYP-D4": 2.159}, {"member": "Ce", "note": "In [Ce(CO₃)(H₂O)₇]⁺.", "B3LYP-D4": 2.428}]}]}